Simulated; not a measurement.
{"property": "capture of carriers at a defect's level", "host": "α-quartz SiO₂", "formula": "SiO2", "space_group": "P3_221", "defect": "As on a site of Si next to F on a site of O", "symbol": "As_Si–F_O", "level": "(0/-1)", "series": ["Capture at the levels of As_Si–F_O in α-quartz SiO₂", "Capture at the (0/-1) level of As_Si in α-quartz SiO₂, alone and with a neighbouring defect", "Capture at the (0/-1) level of F_O in α-quartz SiO₂, alone and with a neighbouring defect"], "method": "Every value is calculated by DFT, and not measured, in our plane-wave PAW DFT code. Each is under its method's name: the screened hybrid HSE06; DD-r²SCAN, which is r²SCAN with a share of 1/ε∞ = 0.417 of unscreened exact exchange; the middle-range hybrid HISS; or plain r²SCAN, whose gap is too narrow. The cell has 144 sites, on r²SCAN's lattice, with one mean-value k-point and smooth cutoffs centred on 510 eV (HSE06 and HISS) and 570 eV (DD-r²SCAN and r²SCAN). Each charge's start came from a search of many sites, shapes and spins in r²SCAN and HSE06, on an earlier build. HSE06 relaxed those starts. To find two states that a downhill path joins, one charge's structure is then given the other charge and relaxed. Each method relaxed both states at those spins, and followed each along the line through the minima, with closed shells kept unpolarised. Lower electronic states were searched for at both minima's structures, and not at the other points. The points take a looser SCF tolerance than the default, which moved a test's energy by under 0.2 meV. Where the carrier leaves its orbital on the defect, the difference of the two curves is extended as a straight line. Levels have Kumagai and Oba's correction (Phys. Rev. B 89, 195205), and count from that method's own band edges. The ions beyond the cell are added, as a second vibration that a point charge displaces, to the relaxation energies, Huang–Rhys factors, light, barriers and cross-sections. Cross-sections follow Alkauskas, Yan and Van de Walle (Phys. Rev. B 90, 075202), on each method's anharmonic curves. All take HSE06's electron–phonon coupling with the bands within 26 meV of the edge, uncorrected for the cell's charge, and a point charge's Sommerfeld factor at HSE06's harmonic mean mass. That analysis is by our own code. There is no spin–orbit coupling, dispersion term, vibrational entropy or narrowing of the gap by vibrations.", "lab_check": {"result": "This kind missed most of the marks that were set before it was compared with measurements. Only its levels passed. The figures are HSE06's, mostly for Si, Ge and GaN, and no gate oxide or silicon nitride was checked.", "levels": "Passed in HSE06 and DD-r²SCAN, and missed in the other two. 55 of 57 were found, and missed by 0.13 eV on average (10% of the gap), and by up to 0.67. DD-r²SCAN's missed by 0.13, HISS's by 0.18 and r²SCAN's by 0.28. Differences within a host missed by 0.14 eV, which is 90% of their mean size, though those over 0.2 eV had the right sign in 93% of pairs. The only three in oxides (Ga₂O₃ and ZnO) were all about 0.4 eV too shallow (34 to 71% of their depth). HSE06's gaps of GaN and AlN are 8% too narrow, and the other hybrids' 5 to 16% too wide. Oxides' gaps may be further off.", "relaxation_energies": "Missed. 20 were too large by 0.17 eV on average (53% of the measured mean), as an offset and not a factor, and the other hybrids' were larger still. In GaN about 0.07 eV of that comes from how the measured ones are defined. Changes within a host were good to 28%, and those over 0.1 eV had the right sign in 96% of pairs. Ten phonon energies were 37% too low, largely as they leave out the ions beyond the cell.", "light": "Missed. All 16 energies were too low, by 0.45 eV on average (17%; DD-r²SCAN's missed by 12% and HISS's by 11%) and by up to 1.3 in ZnO, though changes over 0.2 eV within a host all had the right sign. Ten widths in GaN were within 11% on average, but their order was unreliable.", "cross_sections": "Missed badly. 30 of 44 got a value. The 16 that release under three times their relaxation energy were off by a median factor of 10, and by up to 10⁵. The other 14 were off by a median factor of about 6,000, and by up to 10¹⁰ or more, nearly all too low, as were all 7 at attractive centres.", "barriers": "Missed. The cross-sections' own had a value for only 11, which missed by 0.02 eV on average, or as much as their size. Of the 16 classical barriers on the curves, 8 were under 0.1 eV, and the rest were 0.12 to 2.3 eV. So a high barrier or a small cross-section here doesn't show that the real capture is slow."}, "known_error": "A random sample, of 69 levels of 25 defects, was repeated in HSE06 in a cell about twice as large, at one k-point. In gaps over 2 eV the levels moved by 0.3% of the gap on average, the relaxation energies by 1.5% of their mean and the barriers by 5% of theirs. In narrower gaps those were 1.3%, 7% and 27%, the last mostly in a few cases. Cross-sections typically moved under twofold, but at worst by over 10⁵ (in Ge). By the later, fuller set of those repeats, about one in nine distances between the minima, and one in seven Huang–Rhys factors, moved by 10% or more. Searching 26 crossings in all coordinates changed their barriers by about 20% of their mean, and lowered 5 by over 0.1 eV. In a small cell, VASP's HSE06 repeated 172 sums of the two relaxation energies to 0.3% of their mean in the wider gaps, and to 0.5% in the narrower. In one more it ended in another electronic state, and was 55% higher. A barrier that rests on an extended curve is rough. Searching 61 defects again, with three times the random moves, found a lower state at 7 of their 183 stable charges (4%).", "definitions": "Q is the mass-weighted distance along the straight line from the higher charge's minimum (x = 0) to the lower's (x = 1). A charge's relaxation energy is its energy at the other's structure above its own minimum. Its phonon energy is from the cell's curvature along Q about that minimum, and its Huang–Rhys factor counts the phonons in its relaxation. A barrier on the curves is the least classical energy at which the two states meet, with the carrier at its band's edge. Tunnelling or a crossing off the line can make a real activation energy far lower, and a repulsive centre's field adds to it. Marcus's is (released − λ)²/4λ, for the mean relaxation energy λ, where the two are within twofold. A capture is inverted if it releases more than the final charge's relaxation energy. Light's energies are vertical ones, between the level and that band's edge. They're given where they lie in the gap and both charges keep the carrier on the defect, and don't show that it glows. A width is at half height, for a Gaussian. It takes one vibration along the line for all those in the cell, and so is narrower than they would give wherever soft and stiff ones both take part. A cross-section is for direct capture by many phonons alone, into one final structure, and is the coefficient over √(3kT/m), with the density-of-states mass. It leaves out capture through excited or hydrogen-like states, other vibrations, Auger capture and light, so a real one can be far larger. The carrier is taken to be in its band, though many oxides trap holes by themselves. A host's atom between the sites, with an empty site beside it, has sometimes just swung aside by about 1 Å, with its bonds whole. A small v is a vacancy.", "notes_with_values_in_HSE06_unless_they_name_another_method": ["Some of these results are doubtful; see the notes after them."], "band_gap_eV": {"HSE06": 7.82, "DD-r²SCAN": 10.58, "HISS": 8.97, "r²SCAN": 6.61}, "level_above_valence_band_eV": {"HSE06": 7.51, "DD-r²SCAN": 9.27, "HISS": 8.32, "r²SCAN": 6.52}, "distance_between_the_minima_u½Å": {"HSE06": 8.07, "DD-r²SCAN": 8.4, "HISS": 8.3, "r²SCAN": 7.93}, "longest_move_of_an_atom_Å": {"HSE06": 0.79, "DD-r²SCAN": 0.8, "HISS": 0.78, "r²SCAN": 0.81}, "part_of_each_relaxation_energy_from_ions_beyond_the_cell_eV": 0.33, "states": [{"charge": 0, "net_spin_μB": 0, "structure_in_HSE06": "One As lies between the sites, with 3 O at 1.74 to 1.78 Å. One F lies 0.39 Å from a 2-fold site of O, with 1 Si at 1.57 Å. A 4-fold site of Si is empty, 1.37 Å from the As and 1.89 Å from the F. Those two atoms are 3.26 Å apart.", "relaxation_energy_eV": {"HSE06": 2.82, "DD-r²SCAN": 3.09, "HISS": 3.05, "r²SCAN": 2.68}, "phonon_energy_meV": {"HSE06": 27, "DD-r²SCAN": 27, "HISS": 27, "r²SCAN": 26}, "Huang_Rhys_factor": {"HSE06": 96.0, "DD-r²SCAN": 100.0, "HISS": 100.0, "r²SCAN": 92.0}}, {"charge": -1, "net_spin_μB": 1, "structure_in_HSE06": "One O lies between the sites, with 1 Si at 1.57 Å and 1 As at 1.90 Å. One As lies 0.96 Å from a 4-fold site of Si, with 3 O at 1.82 to 2.04 Å. One F lies 0.36 Å from a 2-fold site of O, with 1 Si at 1.57 Å. A 2-fold site of O is empty, 1.12 Å from the O, 1.20 Å from the As and 2.98 Å from the F.", "relaxation_is_a_rough_one_from_an_extended_curve_in": "HSE06, DD-r²SCAN, HISS and r²SCAN", "relaxation_energy_eV": {"HSE06": 2.67, "DD-r²SCAN": 3.16, "HISS": 3.1, "r²SCAN": 2.93}, "phonon_energy_meV": {"HSE06": 25, "DD-r²SCAN": 25, "HISS": 25, "r²SCAN": 25}, "Huang_Rhys_factor": {"HSE06": 96.0, "DD-r²SCAN": 120.0, "HISS": 110.0, "r²SCAN": 110.0}}], "electron_capture": {"reaction": "As_Si–F_O(0) + e⁻ → As_Si–F_O(-1)", "centre": "neutral", "energy_released_eV": {"HSE06": 0.31, "DD-r²SCAN": 1.31, "HISS": 0.66, "r²SCAN": 0.08}, "barrier_rests_on_an_extended_curve_in": "DD-r²SCAN, HISS and r²SCAN", "Marcus's_barrier_eV": {"HSE06": 0.54, "DD-r²SCAN": 0.26, "HISS": 0.48, "r²SCAN": 0.66}, "absorbed_light_that_frees_the_carrier_eV": {"HSE06": 3.13, "DD-r²SCAN": 4.4, "HISS": 3.71, "r²SCAN": 2.76}, "direct_multiphonon_cross_section_at_300_K_cm²": {"HSE06": "under 1e-24", "DD-r²SCAN": 1.1e-21, "HISS": "under 1e-24", "r²SCAN": "under 1e-24"}, "in_HSE06": {"coupling_eV_per_u½Å": 0.011, "coupling_taken_at": "As_Si–F_O(-1)", "Sommerfeld_factor_at_300_K": 1.0}}, "hole_capture": {"reaction": "As_Si–F_O(-1) + h⁺ → As_Si–F_O(0)", "centre": "attractive", "energy_released_eV": {"HSE06": 7.51, "DD-r²SCAN": 9.27, "HISS": 8.32, "r²SCAN": 6.52}, "barrier_on_the_curves_eV": {"HSE06": "over 2.5", "DD-r²SCAN": "over 2.5", "HISS": "over 2.5", "r²SCAN": "over 2.5"}, "Marcus's_barrier_eV": {"HSE06": 2.07, "DD-r²SCAN": "over 2.5", "HISS": 2.23, "r²SCAN": 1.24}, "emitted_light_eV": {"HSE06": 4.69, "DD-r²SCAN": 6.18, "HISS": 5.27, "r²SCAN": 3.85}, "its_width_at_0_K_eV": {"HSE06": 0.59, "DD-r²SCAN": 0.6, "HISS": 0.59, "r²SCAN": 0.58}, "doubts_on_the_cross_section": "An attractive centre often captures much faster through its hydrogen-like states.", "direct_multiphonon_cross_section_at_300_K_cm²": {"HSE06": "under 1e-24", "DD-r²SCAN": "under 1e-24", "HISS": "under 1e-24", "r²SCAN": "under 1e-24"}, "in_HSE06": {"coupling_eV_per_u½Å": 0.019, "coupling_taken_at": "As_Si–F_O(-1)", "Sommerfeld_factor_at_300_K": 63.0}}, "agreement_between_methods": {"the_level_lies": {"in the gap's upper half": "HSE06, DD-r²SCAN, HISS and r²SCAN"}, "the_lower_barrier_on_the_curves_is": {"the electron's": "HSE06, DD-r²SCAN, HISS and r²SCAN"}, "the_electron's_capture_is": {"not inverted": "HSE06, DD-r²SCAN, HISS and r²SCAN"}, "the_hole's_capture_is": {"inverted": "HSE06, DD-r²SCAN, HISS and r²SCAN"}, "range_of_λ_among_the_hybrids_as_percent_of_its_mean": 13}, "atoms_in_HSE06": {"orbital_that_takes_the_carrier": "By Löwdin's projections at x = 0.43 and one k-point, which can make like atoms differ, it has 60% on As1 (mostly p), 9% on O2 (mostly p) and 8% on O1 (mostly p), and 4% on the half of the atoms that is furthest from the defect.", "bonds_and_near_distances_that_change_most_Å_from_0_to_-1": ["O2–As1 1.780 → 2.042", "O1–As1 1.738 → 1.904", "Si2–O2 1.617 → 1.572", "O3–As1 1.778 → 1.821", "Si2–O4 1.611 → 1.641", "Si3–O1 1.601 → 1.573"], "columns": "atom | place at x = 0, in Å from the defect's middle | move to x = 1, in Å | moments at x = 0 and 1, in μB | Bader charges likewise", "nearest_atoms": ["As1 | 0.18 -1.39 0.65 | -0.06 0.48 0.02 | 0.00 0.67 | 1.93 1.28", "F1 | -0.25 1.54 -0.70 | -0.09 0.00 0.03 | 0.00 0.02 | -0.87 -0.88", "O1 | -1.19 -0.34 0.91 | -0.58 -0.35 -0.41 | 0.00 0.07 | -1.47 -1.51", "Si1 | -1.33 1.92 -1.77 | -0.06 0.01 0.00 | 0.00 0.00 | 3.36 3.36", "O2 | 1.45 -0.17 0.89 | 0.61 -0.12 -0.42 | 0.00 0.07 | -1.46 -1.53", "O3 | 0.16 -1.32 -1.13 | -0.04 0.09 0.00 | 0.00 0.05 | -1.46 -1.48", "Si2 | 2.59 -0.46 2.00 | 0.20 -0.05 -0.15 | 0.00 0.01 | 3.34 3.32", "Si3 | -2.50 -0.32 1.83 | -0.18 -0.10 -0.08 | 0.00 0.01 | 3.34 3.33", "O4 | 2.61 0.72 3.09 | 0.01 -0.04 -0.13 | 0.00 0.00 | -1.67 -1.68"]}, "curves_in_HSE06": {"columns": "x | Q in u½Å | the cell's energy in eV above its own minimum, of As_Si–F_O(0) | of As_Si–F_O(-1). Brackets mark a point that the curve leaves out, as one charge's electrons are changing their state there or before it, and a dash one that wasn't obtained.", "points": ["-0.56 | -4.51 | 2.641 | –", "-0.43 | -3.49 | 1.433 | (2.142)", "-0.30 | -2.43 | 0.632 | (1.513)", "-0.18 | -1.42 | 0.195 | (1.118)", "0.00 | 0.00 | 0.000 | (0.937)", "0.14 | 1.15 | 0.099 | (1.035)", "0.29 | 2.31 | 0.348 | (1.185)", "0.43 | 3.46 | 0.687 | 1.076", "0.57 | 4.61 | 1.074 | 0.721", "0.71 | 5.77 | 1.493 | 0.356", "0.86 | 6.92 | 1.952 | 0.096", "1.00 | 8.07 | 2.485 | 0.000", "1.18 | 9.49 | 3.295 | 0.161", "1.34 | 10.79 | 4.234 | 0.610", "1.50 | 12.15 | 5.449 | 1.402", "1.68 | 13.59 | 7.004 | 2.598"]}, "host_crystal": {"primitive_cell_Å": ["4.9192 0.0000 0.0000", "-2.4596 4.2602 0.0000", "0.0000 0.0000 5.4160"], "supercell_matrix": [[-2, 1, 0], [-2, -3, 0], [2, 1, 2]], "nearest_image_Å": 13, "means_over_directions_in_r²SCAN": {"optical_permittivity": 2.4, "static_permittivity": 4.5, "mean_longitudinal_optical_phonon_meV": 124}, "masses_of_one_band_and_valley_in_HSE06": {"electron": {"density_of_states": 0.49, "harmonic_mean": 0.49}, "hole": {"density_of_states": 4.2, "harmonic_mean": 3.0}}}, "notes_on_the_results": {"notes_with_values_in_HSE06_unless_they_name_another_method": ["In As_Si–F_O(0), As has left its site.", "As_Si–F_O(-1) is never the lowest charge (a negative U), by at least 0.54 eV: 0 and -2 are equal at 6.97 eV from the valence band's edge.", "In HSE06, DD-r²SCAN, HISS and r²SCAN an atom moves by over 0.6 Å, so one straight vibration describes the change only roughly.", "In DD-r²SCAN the carrier changes its orbital on the defect between the minima. The curves keep to one orbital, so barriers beyond that change are less sure.", "In r²SCAN the bound on the hole's barrier holds only on this straight line. Two parabolas with the mean relaxation energy would cross at under half that height, so a bent path may be far lower.", "A level that involves a strongly relaxed state can depend on the cell. "]}, "run_times": ["HSE06 relaxation and search for lower electronic states in our DFT code, 3 runs (144 atoms): 19 to 28 s each on one H100.", "HSE06 in our DFT code: both charges' relaxations, the points of both curves, and the searches for lower electronic states (144 atoms): 165 s on one H100.", "HSE06 relaxation of the perfect supercell, and band edges in the primitive cell, in our DFT code (144 atoms): 15 s on one H200.", "HSE06 electron–phonon couplings with the band edges in our DFT code (144 atoms): 78 s on one H100.", "DD-r²SCAN in our DFT code: both charges' relaxations, the points of both curves, and the searches for lower electronic states (144 atoms): 283 s on one H100.", "DD-r²SCAN relaxation of the perfect supercell, and band edges in the primitive cell, in our DFT code (144 atoms): 16 s on one H200.", "HISS in our DFT code: both charges' relaxations, the points of both curves, and the searches for lower electronic states (144 atoms): 251 s on one H100.", "HISS relaxation of the perfect supercell, and band edges in the primitive cell, in our DFT code (144 atoms): 24 s on one H200.", "r²SCAN in our DFT code: both charges' relaxations, the points of both curves, and the searches for lower electronic states (144 atoms): 671 s on 32 vCPUs (AMD EPYC 9755).", "r²SCAN relaxation of the perfect supercell, and band edges in the primitive cell, in our DFT code (144 atoms): 10 s on 32 vCPUs (AMD EPYC)."]}